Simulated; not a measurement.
{"formula": "C23H38N2O", "space_group": "C2", "property": "effective masses", "method": {"name": "r²SCAN+rVV10 without spin–orbit coupling or phonons, as the bare bands' conductivity masses, averaged over each edge's carriers at 300 K", "program": "The DFT code and BoltzTraP2 26.3.1"}, "notes": ["A carrier's mass is the harmonic mean over directions.", "The distance to the next band is the least at one k-point, among the states within 0.1 eV of the edge.", "A density-of-states mass gives the effective density of states at 300 K, and can lie under the conductivity mass where a band isn't parabolic.", "Values are capped at 50 mₑ. A heavier mass is only rough, and the interpolation's noise can make it far too light.", "Coordinates of k are in the reciprocal axes of the conventional cell.", "The remaining notes are on the crystal's structure and ground state.", "In a crystal of molecules, the gap in r²SCAN+rVV10 was typically 35 to 45% narrower than by G₀W₀ in our tests."], "caution": "Some of these results are doubtful; see the notes after them.", "structure": {"cell": {"a": 13.383, "b": 6.297, "c": 13.755, "beta": 120.89}, "sites": [["C", "2a", 0, 0, 0], ["C", "4c", 0.0035, 0.3492, 0.9462], ["C", "4c", 0.0159, 0.0343, 0.1841], ["C", "4c", 0.0352, 0.9815, 0.6793], ["C", "4c", 0.0514, 0.3398, 0.7404], ["C", "4c", 0.0551, 0.3136, 0.3812], ["C", "4c", 0.077, 0.1109, 0.789], ["C", "4c", 0.0875, 0.0792, 0.3842], ["C", "4c", 0.133, 0.0376, 0.302], ["C", "4c", 0.1896, 0.8186, 0.3236], ["C", "4c", 0.1998, 0.069, 0.8851], ["C", "4c", 0.2208, 0.2009, 0.3095], ["H", "4c", 0.0043, 0.8675, 0.8408], ["H", "4c", 0.0376, 0.8102, 0.6935], ["H", "4c", 0.0299, 0.342, 0.4441], ["H", "4c", 0.0348, 0.4514, 0.791], ["H", "4c", 0.0609, 0.456, 0.1172], ["H", "4c", 0.0852, 0.0166, 0.6385], ["H", "4c", 0.0896, 0.4009, 0.9649], ["H", "4c", 0.1265, 0.422, 0.401], ["H", "4c", 0.127, 0.3995, 0.7384], ["H", "4c", 0.1343, 0.6978, 0.3292], ["H", "4c", 0.1466, 0.0183, 0.4695], ["H", "4c", 0.1873, 0.3628, 0.2921], ["H", "4c", 0.2024, 0.7747, 0.2539], ["H", "4c", 0.2129, 0.8982, 0.9014], ["H", "4c", 0.2168, 0.1451, 0.9636], ["H", "4c", 0.201, 0.6988, 0.6059], ["H", "4c", 0.2473, 0.1631, 0.2484], ["H", "4c", 0.2654, 0.127, 0.8669], ["H", "4c", 0.2741, 0.8156, 0.4022], ["O", "2a", 0, 0.8048, 0], ["N", "4c", 0.0178, 0.1274, 0.0889]], "relaxed_in": "r²SCAN+rVV10", "starting_structure": "a measured one from the Crystallography Open Database"}, "values": {"electron_mass_mₑ": 1.4, "electron_masses_by_direction_mₑ": {"along b": 1.1, "at 6° from a": 1.3, "at 6° from the normal to the ab plane": 2.2}, "electron_density_of_states_mass_mₑ": 1.4, "effective_density_of_conduction_states_at_300_K_per_cm3": 4.2e+19, "conduction_bottom_at": "Γ", "distance_to_the_next_conduction_band_eV": 0.12, "hole_mass_mₑ": 27, "hole_masses_by_direction_mₑ": {"at 7° from the normal to the ab plane": 13, "along b": 36, "at 7° from a": "over 50"}, "hole_density_of_states_mass_mₑ": 12, "effective_density_of_valence_states_at_300_K_per_cm3": 1e+21, "valence_top_at": "zone-boundary point k = (1, 0, −1)", "distance_to_the_next_valence_band_eV": 0.71}, "ground_state": {"method": "r²SCAN+rVV10", "program": "dft", "energy_above_hull_meV_per_atom": 92, "magnetic_order": "none"}, "notes_on_the_results": {"notes": ["Holes, whose edge lies at the zone-boundary point k = (1, 0, −1): 13.3 mₑ at 7° from the normal to the ab plane, 36.0 along b and 110 at 7° from a, with a harmonic mean of 26.7. Their density-of-states mass, with all bands and valleys, is 11.7 mₑ. At the edge's own wavevector, the next band lies 1.00 eV lower. Among the states within 0.1 eV of the edge, that vertical distance falls to about 0.71 eV.", "The remaining notes are on the crystal's structure and ground state.", "Its volume ends 5% smaller than in the measured structure from which it began. The calculation leaves out thermal and zero-point expansion."], "on_the_method": {"known_error": "We have no test on crystals of molecules or on bands as narrow as its holes', whose masses depend strongly on the functional, and whose real carriers often hop as small polarons."}}, "run_times": {"this_property": ["r²SCAN+rVV10 single point with band energies, 5 runs (64 atoms, 25 k-points): from 21 s (bands at 36 k-points) to 2.4 min (bands at 320 k-points) on 16 vCPUs, summing to 6.0 min.", "BoltzTraP2, band interpolation and Boltzmann transport (64 atoms, 3 bands, 290 irreducible k-points): 5 s on 4 vCPUs (AMD EPYC).", "Together these used 96 vCPU-minutes."]}}